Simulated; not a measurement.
{"formula": "Na3CuF7", "space_group": "Cm", "property": "magnetic ordering temperature, exchange couplings and magnons", "method": {"name": "r²SCAN fit to collinear orders' energies, with a classical Monte Carlo", "program": "The DFT code and UppASD 6.0.2", "known_error": "Our tests had too few crystals with such spins to give its error."}, "notes": ["The couplings are from the energies of collinear orders, with the relaxed crystal held. 10 runs were made, in cells of up to 22 atoms. The k-meshes have 72 to 80 points.", "The Curie–Weiss temperature is much rougher than an ordering temperature, and can have the wrong sign where couplings compete.", "With the same couplings, quantum spins S would have mean-field and Curie–Weiss temperatures (S + 1)/S times as large as these classical ones.", "The remaining notes are on the crystal's structure and ground state.", "r²SCAN can choose the wrong magnetic order, or give one to a crystal that really has none."], "caution": "Some of these results are doubtful; see the notes after them.", "structure": {"cell": {"a": 7.11, "b": 7.878, "c": 5.564, "beta": 117.31}, "sites": [["Na", "2a", 0, 0, 0], ["Na", "4b", 0.0006, 0.2872, 0.5286], ["Cu", "2a", 0.5021, 0, 0.0319], ["F", "2a", 0.3441, 0, 0.2273], ["F", "2a", 0.6573, 0, 0.8337], ["F", "2a", 0.9961, 0, 0.5604], ["F", "4b", 0.1717, 0.3275, 0.2646], ["F", "4b", 0.3314, 0.173, 0.7999]], "relaxed_in": "r²SCAN", "starting_structure": "a calculated one from the Alexandria database"}, "values": {"neel_temperature_K": null}, "ground_state": {"method": "r²SCAN", "program": "dft", "energy_above_hull_meV_per_atom": 73, "magnetic_order": "antiferromagnetic"}, "notes_on_the_results": {"notes": ["This fit gave KCuF₃ five times its measured temperature, so with spins on Cu none of the figures below is given as a value.", "They are fitted to E = −Σ J e·e over pairs of unit vectors, so a positive J favours parallel spins. There are 5 couplings, out to 7.1 Å, which take in those of longer bonds. They have as many terms as there are energies, so nothing tests the fit. The spins are Cu 1.0 μB, by the orders' net moments.", "The chief couplings in meV, each with the first atom's number of such neighbours and how their spins lie: Cu–Cu −10.1 (4 at 5.31 Å, opposed), +9.9 (2 at 5.56 Å, parallel), −10.7 (4 at 6.40 Å, opposed), −10.1 (2 at 6.72 Å, parallel), +10.4 (2 at 7.11 Å, parallel).", "All of one atom's couplings add up to: Cu +103 meV. In such a sum each counts as positive where it favours this order. In the model, parallel spins lie 83 meV per spin above this order, with the structure held.", "In the model this order is stable against every small turn, so no spiral, canting or other order lies lower.", "In a classical Monte Carlo (UppASD) it orders at 306 K, against 400 K in mean field. The Curie–Weiss temperature is −243 K for these classical spins.", "Magnons, by UppASD's linear spin-wave theory without anisotropy: their band is 328 meV wide, and long waves travel at 110 km/s in the fastest direction and 71 in the slowest.", "The remaining notes are on the crystal's structure and ground state.", "Without a U, the gap in r²SCAN of a compound with moments on an open d shell can be several times too narrow."]}, "run_times": {"this_property": ["r²SCAN single point, 10 runs (22 atoms, spin-polarised): from 11 s (72 k-points) to 49 s (80 k-points) on 16 vCPUs, summing to 4.1 min.", "UppASD, classical Heisenberg Monte Carlo temperature scan with the model's ground state and spin waves (2 spins and 14 couplings per cell, supercells of some thousands of spins): 25 s on 16 vCPUs (AMD EPYC).", "Together these used 72 vCPU-minutes."]}}